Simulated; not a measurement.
{"formula": "Y4C2P", "space_group": "Cmcm", "property": "magnetic moments under pressure", "method": {"name": "r²SCAN, from cells of slightly less and more volume with the shape and atoms relaxed, at 0 K", "program": "dft", "known_error": "In our tests of r²SCAN on three strongly magnetic metals, the net moment's fall with pressure was within 12% of the measured one in two of them, but three times too small in YFe₂, and in 29 crystals whose d ln m/d ln V was 1 or more, another meta-GGA found no magnetic order in half, and typically differed by a factor of two in the rest."}, "notes": ["The remaining notes are on the crystal's structure and ground state.", "r²SCAN can give a metal moments that are too large, or that the real one lacks, and can choose the wrong order."], "caution": "The crystal's structure or ground state is in some doubt; see the notes after the results.", "structure": {"cell": {"a": 3.741, "b": 12.077, "c": 12.362}, "sites": [["Y", "4a", 0, 0, 0], ["Y", "4c", 0, 0.4395, 0.25], ["Y", "8f", 0, 0.2657, 0.6097], ["C", "8f", 0, 0.3648, 0.0601], ["P", "4c", 0, 0.1109, 0.25]], "relaxed_in": "r²SCAN", "starting_structure": "a calculated one from the Alexandria database"}, "values": {"log_moment_slope_with_log_volume": -0.19, "hydrostatic_bulk_modulus_GPa": 99.5}, "ground_state": {"method": "r²SCAN", "program": "dft", "energy_above_hull_meV_per_atom": 0, "magnetic_order": "ferromagnetic", "kind_of_order_is_decided_in_this_method": false}, "notes_on_the_results": {"notes": ["With 2% less and more volume (steps of 0.02 in ln V), and the shape and atoms relaxed, in the same magnetic order, the pressure changes by +2.07 and −1.91 GPa, which is a bulk modulus of 99.5 GPa. Each 1% of volume changes a by 0.29%, b by 0.33% and c by 0.37%.", "The integral of the spin density's size, which is 0.15 μB per atom, changes by +0.40% when squeezed and by −0.37% when stretched, so d ln m/d ln V is −0.19. The net moment changes by −0.003 and +0.003 μB per formula unit.", "The remaining notes are on the crystal's structure and ground state.", "The magnetic order is undecided, since a rougher run with opposed spins, which are slight within the atomic spheres, ended near or below parallel spins and wasn't followed up."]}, "run_times": {"this_property": ["r²SCAN relaxation in a fixed cell, 6 runs (14 atoms, 324 k-points, spin-polarised): from 33 s (4 steps) to 39 s (2 steps) on 16 vCPUs (AMD EPYC), summing to 3.6 min."]}}